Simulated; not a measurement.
{"step": "SiH3CH3* → CH3* + SiH3*", "covered_by": "F*, 8 in the cell, or 5.1 a nm²", "face": "PtSi(011)", "about": "Part of a network of reactions for the thermal atomic layer deposition of PtSi on itself. The slab was cut from the crystal at rev-vdW-DF2's lattice (a = 5.657, b = 3.626, c = 5.967 Å), and is 8.2 Å thick, with its lowest 50% of atoms held and Si outermost. In rev-vdW-DF2 it had the lowest surface energy of 37 endings of 9 low-index faces that aren't polar, each in its smallest cell, at chemical potentials midway between those of the film's equilibria with its two neighbouring solids. In rev-vdW-DF2's tests of this slab with Cl, CO and an adatom, a finer k-mesh than the energies' moved an energy of adsorption by up to 0.02 eV (1.4%), and more held layers by 0.11 eV (9.7%), where the percentages are of those energies' mean size.", "method": "Plane-wave PAW DFT in our DFT code. rev-vdW-DF2 made the structures and vibrations, from starts that learned potentials proposed, and r²SCAN+rVV10, optB88-vdW and RPBE are single points on those structures. optB88-vdW is close kin to rev-vdW-DF2, so their agreement shows little. RPBE has no dispersion, so it binds large fragments too weakly, to the slab and to each other. A star marks what is adsorbed. Energies are electronic, with no zero-point energy unless they say so. PET-MAD ran with D3 dispersion. The slab is Pt48Si48, with its lowest 48 atoms held, in a cell of 1.58 nm² by 25 Å, with a dipole correction. Its k-mesh is 2×2 shifted for structures and 2×2 shifted for energies, which are extrapolated from a Gaussian smearing of 0.2 eV. Each energy had a search for lower electronic states. rev-vdW-DF2's also tested for a magnet, and the other methods have spin only where it found one. In a bond or a structure the slab's atoms are marked (s) and the layer's (l), and z is from the slab's highest atom under the layer alone. Atoms count as bonded within 1.22 times the sum of their covalent radii plus 0.1 Å, and hollows of different stacking aren't told apart. Wavenumbers are with the slab held still, so by the reduced mass the stretch of a bond to one of its atoms is too low, by up to about half where that atom is much the lighter. The layer is held still too, so the stretch of a heavy atom's bond to one of its light atoms can be several times too low. The layer's copies are spectators, and whatever the equation names is added to them. Every structure has that same count, which stay whole on the slab but are arranged anew, and its energy is taken against the layer alone, as its own search arranged it, which needn't be the lowest way. What is added can squeeze the spectators into the rest of a small cell, which can cost more than on a wide face at this coverage. Only a metal atom that is added, bare or in a complex, may bond to spectators, and not if one of its ligands is their like. Any other bond to one counts as another species, and so as another step. Whether such a layer would form, or last at a process's temperature, isn't tested here. Each reactant and product is at its lowest found, in a cell of its own with the whole layer. But SiH3CH3* was sought by landing the free molecule, so a lower form may lie behind a barrier. A path may pass through such a form, and the values still count from the given one.", "the_layer_alone_in_rev-vdW-DF2": {"copies_by_their_bonds": {"F to 1 Si": 8}}, "search": "The learned potential PET-MAD began 18 scans and 40 guesses with the bonds half made, tried tops in 112 further arrangements of the spectators, and refined the lowest. DFT tried 3 of its lowest paths, and a lower one may exist. Moves between sites, of the spectators too, are taken to be faster than the step.", "known_errors": ["Against 15 barriers of small molecules on Ru, Rh, Ir and NiAl, derived from measurements (three are those of functionals that match molecular beams, one of them RPBE), the mean absolute error was 0.41 eV (46% of the mean size) in rev-vdW-DF2, 0.50 (55%) in r²SCAN+rVV10, 0.35 (39%) in optB88-vdW and 0.16 (18%) in RPBE. On average rev-vdW-DF2 put the 7 from the gas 0.56 eV (77%) too low, the 5 splittings on the surface 0.29 eV (31%) too low and the 3 recombinations 0.28 eV (22%) too high. In rev-vdW-DF2, 29 differences between them of over 0.2 eV (0.87 on average) were 58% off, and 86% had the right sign. So rev-vdW-DF2 missed our pass mark (0.2 eV and 25%, with differences under 50% off and 85% right in sign). RPBE met it. Trends between faces are barely tested. No measured case had a halogen, a precursor or a large ligand, or was on Mo or a silicide.", "That check is of clean faces. Among spectators only two values were checked, water's binding among O on Ru and CO's barrier to burning among O on Rh (with 0.44 of a layer, against the measured 0.5), and the mean absolute error was 0.18 eV (20% of the mean size) in rev-vdW-DF2, 0.33 (37%) in r²SCAN+rVV10, 0.18 (21%) in optB88-vdW and 0.27 (30%) in RPBE. These are too few for a pass.", "A lower arrangement may exist. A fragment that is no step's reactant has seldom had such a start.", "Of 161 random states and tops on covered faces, a search twice as long from another seed found one lower by over 0.1 eV for 29 (18%), by 1.12 eV at most, and only a higher one for 25. It found one for 1 of the 2 that had none.", "In 14 random cases with no spin in the narrower cells, VASP's r²SCAN+rVV10 gave the saddles' heights over their two ends within 0.008 eV of this program's on average (1.0% of their mean size), and 0.04 eV at worst."], "outcome": "The top is a saddle that was converged on DFT's forces, with a negative curvature along its mode. DFT relaxations from its two sides gave the structures before and after it. Those could stop at 0.05 eV/Å, so either may be a shelf and no true minimum.", "top_above_the_reactants_eV": {"covered": {"rev-vdW-DF2": 2.1, "r²SCAN+rVV10": 2.27, "optB88-vdW": 2.13, "RPBE": 2.46, "range": "0.36 eV, 16% of their mean size (0.17 eV without RPBE)"}, "clean": {"rev-vdW-DF2": 1.23, "r²SCAN+rVV10": 1.16, "optB88-vdW": 1.33, "RPBE": 1.54}}, "top_above_the_free_molecule_eV": {"covered": {"rev-vdW-DF2": 1.7, "r²SCAN+rVV10": 1.79, "optB88-vdW": 1.66, "RPBE": 2.78, "range": "1.12 eV, 56% of their mean size (0.13 eV without RPBE)", "signs": "agree"}, "clean": {"rev-vdW-DF2": 0.92, "r²SCAN+rVV10": 0.83, "optB88-vdW": 0.95, "RPBE": 1.71}}, "top_above_the_products_eV": {"covered": {"rev-vdW-DF2": 2.02, "r²SCAN+rVV10": 2.23, "optB88-vdW": 2.11, "RPBE": 2.15, "range": "0.21 eV, 10% of their mean size (0.21 eV without RPBE)"}, "clean": {"rev-vdW-DF2": 2.64, "r²SCAN+rVV10": 2.87, "optB88-vdW": 2.67, "RPBE": 2.91}}, "reaction_energy_eV": {"covered": {"rev-vdW-DF2": 0.08, "r²SCAN+rVV10": 0.04, "optB88-vdW": 0.02, "RPBE": 0.32, "range": "0.30 eV, 261% of their mean size (0.06 eV without RPBE)", "signs": "too near zero to tell"}, "clean": {"rev-vdW-DF2": -1.41, "r²SCAN+rVV10": -1.71, "optB88-vdW": -1.35, "RPBE": -1.36}}, "rise_of_the_top_from_the_clean_face_eV": {"rev-vdW-DF2": 0.77, "r²SCAN+rVV10": 0.96, "optB88-vdW": 0.71, "RPBE": 1.07, "range": "0.36 eV, 41% of their mean size (0.25 eV without RPBE)", "signs": "agree"}, "rates": {"about": "By transition-state theory, at kT/h over the highest in free energy of the top and the two sides, with no tunnelling, diffusion or count of equivalent paths. Where two fragments meet, a constant is per site, and is to be multiplied by both coverages. The adsorbate's atoms vibrate harmonically on a rigid slab, with imaginary modes and those under 50 cm⁻¹ raised to that, which understates the entropy of what is loosely bound. They leave out the layer's own vibrations and the entropy of its arrangements.", "°C": [200, 300, 400], "forward": {"rev-vdW-DF2_zero_point_change_to_the_top_eV": -0.03, "rev-vdW-DF2_prefactor_over_the_top_at_300_°C_per_s": "1.1e+12", "log10_rate_constant_per_s": {"rev-vdW-DF2": [-10.0, -6.2, -3.4], "r²SCAN+rVV10": [-11.8, -7.6, -4.7], "optB88-vdW": [-10.3, -6.4, -3.7], "RPBE": [-13.9, -9.4, -6.2], "range": [3.9, 3.2, 2.8], "range_without_RPBE": [1.8, 1.4, 1.3]}}, "backward": {"rev-vdW-DF2_zero_point_change_to_the_top_eV": -0.05, "rev-vdW-DF2_prefactor_over_the_top_at_300_°C_per_s": "3.9e+12", "log10_rate_constant_per_s": {"rev-vdW-DF2": [-8.4, -4.7, -2.1], "r²SCAN+rVV10": [-10.7, -6.6, -3.7], "optB88-vdW": [-9.4, -5.6, -2.8], "RPBE": [-9.8, -5.9, -3.1], "range": [2.3, 1.9, 1.6], "range_without_RPBE": [2.3, 1.9, 1.6]}}, "from_the_gas": {"about": "Of an ideal gas that is trapped at every collision, and then either leaves or takes this step, on 15 sites a nm². It assumes a free way to where the path begins, which may be a ready hole in the layer, so the real chance may be orders of magnitude lower.", "collisions_per_site_and_s_at_10_Pa": [12000.0, 11000.0, 10000.0], "log10_chance_per_collision_if_the_way_in_is_free": {"rev-vdW-DF2": [-22.1, -18.9, -16.5], "r²SCAN+rVV10": [-23.1, -19.7, -17.2], "optB88-vdW": [-21.7, -18.5, -16.2], "RPBE": [-33.7, -28.4, -24.6], "range": [12.0, 9.9, 8.4], "range_without_RPBE": [1.4, 1.2, 1.0]}}}, "in_rev-vdW-DF2": {"apart": {"SiH3CH3*": "H to 1 Pt", "CH3*": "C to 1 Si", "SiH3*": "Si to 1 Pt"}, "along_the_path": {"before": {"eV_against_the_top_on_the_structures_mesh": -1.98, "parting_C1–Si5_Å": 1.88, "bonded": "it lies clear of the slab"}, "top": {"eV_against_the_top_on_the_structures_mesh": 0.0, "parting_C1–Si5_Å": 2.84, "bonded": "C to 1 Pt"}, "after": {"eV_against_the_top_on_the_structures_mesh": -1.53, "parting_C1–Si5_Å": 4.03, "bonded": "C to 1 Pt; Si to 1 Pt"}}, "at_the_top": {"bonds_to_the_slab_Å": {"C1–Pt(s)": [2.17]}, "own_bonds_Å": {"C1–H2": 1.09, "C1–H3": 1.1, "C1–H4": 1.13, "Si5–H6": 1.48, "Si5–H7": 1.48, "Si5–H8": 1.48}, "bader_charge_e": 0.32, "bader_charges_e": {"C1": -0.16, "H2": 0.05, "H3": 0.05, "H4": -0.12, "Si5": 2.34, "H6": -0.61, "H7": -0.62, "H8": -0.6}, "work_function_eV": {"the_layer_alone": 6.17, "with_it": 5.44}, "wavenumbers_cm-1": "184i 73 109 159 212 261 302 356 456 486 705 781 896 911 925 1080 1310 1385 2200 2243 2270 2499 3004 3079", "to_the_nearest_spectators_Å": ["H2–F(l) 2.42", "C1–F(l) 2.99", "Si5–F(l) 3.00"], "structure_Å": "C1 0.00 0.00 1.37; H2 -0.73 0.38 2.09; H3 1.03 0.20 1.70; H4 -0.12 -1.12 1.23; Si5 -0.84 -2.48 2.45; H6 0.21 -2.17 3.45; H7 -0.95 -3.93 2.15; H8 -2.11 -1.77 2.63; Pt(s) -0.43 0.62 -0.67; F(l) -3.08 0.47 1.55; F(l) -0.05 2.97 1.67; F(l) 2.03 -2.52 1.58"}}, "notes": ["SiH3CH3* is bound differently on the clean face (no bond to the slab), so the two faces' values are of unlike states.", "In RPBE the reactant lies above the free molecule at this structure, so barriers and rates from that state mean little there."], "doubts": ["Some of these results are doubtful; see the notes after them."], "notes_on_the_results": {"doubts": ["On PET-MAD 9 of 56 starts of SiH3CH3* broke up, so it may split where it reaches the slab, as most of those starts put it in a ready hole in the layer. Its state is only the lowest that stayed whole.", "CH3*, with the layer, moves an atom of the slab by about 1.75 Å, so it doesn't simply lie on the face as that was cut."]}, "run_times": ["a search for a fragment's layers with the learned potential PET-MAD (120 atoms): 4,439 s on 16 vCPUs (AMD EPYC).", "anneals by molecular dynamics, and relaxations with a learned potential, and not DFT (104 atoms): 102 s on one shared H100.", "relaxations with a learned potential, and not DFT (104 atoms): 1 s on one shared H100.", "rev-vdW-DF2 relaxation of a slab in our DFT code, 3 runs (104 atoms): 104 to 162 s each on 16 vCPUs (AMD EPYC, Intel Xeon).", "rev-vdW-DF2 single point on a slab in our DFT code, with a search for lower electronic states, 3 runs (104 to 112 atoms): 52 to 553 s each on 16 vCPUs (AMD EPYC, Intel Xeon).", "a search for a fragment's poses with the learned potential PET-MAD (104 atoms): 218 s on 16 vCPUs (AMD EPYC).", "a search for a step's saddles with the learned potential PET-MAD, 2 runs (104 to 112 atoms): 2,210 to 3,637 s each on 16 vCPUs (AMD EPYC, Intel Xeon).", "a search for a fragment's poses among spectators with the learned potential PET-MAD (112 atoms): 630 s on 16 vCPUs (AMD EPYC).", "rev-vdW-DF2 search for a saddle and its ends in our DFT code, with the learned potential PET-MAD choosing the steps (112 atoms): 2,735 s on 16 vCPUs (Intel Xeon).", "r²SCAN+rVV10 single point on a slab in our DFT code, with a search for lower electronic states, 2 runs (104 to 112 atoms): 228 to 379 s each on 16 vCPUs (AMD EPYC, Intel Xeon).", "optB88-vdW single point on a slab in our DFT code, with a search for lower electronic states, 2 runs (104 to 112 atoms): 65 to 103 s each on 16 vCPUs (AMD EPYC, Intel Xeon).", "RPBE single point on a slab in our DFT code, with a search for lower electronic states, 2 runs (104 to 112 atoms): 36 to 68 s each on 16 vCPUs (AMD EPYC, Intel Xeon).", "rev-vdW-DF2 force constants of an adsorbate by finite differences in our DFT code, 2 runs (112 atoms): 749 to 924 s each on 16 vCPUs (Intel Xeon)."]}